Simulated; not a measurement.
{"material": "amorphous SiO₂/largely crystalline HfO₂ with an oxide layer of 75% Ti and 25% Te", "family": "dipole layers between amorphous silica and largely crystalline hafnia", "design": {"dopant": "Ti", "codopant": "Te", "share": 25}, "added_cations_1e14_per_cm2": {"Te": 1.81, "Ti": 5.44}, "method": "Learned potentials made this structure. NEP89 quenched the two films, and PET-MAD relaxed them, and then, with every mass set to 25 u, melted the middle of the stack at 5000 K, held it at 3200 K for 4.5 ps, cooled it to 1400 K in 9 ps and then to 100 K, and relaxed it. r²SCAN at 500 eV (PAW, Γ point, dipole correction) then relaxed it for up to 12 steps, towards 0.12 eV/Å. Atoms tagged 0 stayed where the potentials put them, and those tagged 2 moved as one body. The undoped stacks' and crystalline oxides' values were calculated beforehand in the DFT code, with the same PAW files. A threshold shift is the vacuum step of a blank, which is the same stack with a layer of HfO₂, less this stack's.", "check_against_measurements": "This method missed its check: for six elements, differences between mean shifts were 0.32 V off, where 0.25 was allowed and predicting no change gives 0.44. That supports a large change's direction, and not its size. The other quantities are unchecked. No measured shift was compared for Te. Measured with Ti alone, in other stacks: about +0.25 V for 1 nm of its oxide (Maeng et al., Applied Physics Letters 96, 082905, 2010).", "limits": "There is no silicon channel, gate metal or fixed charge, and the layer was put at the interface by hand. The potentials have no explicit long-range electrostatics. PET-MAD's energies favour large dipoles more than r²SCAN's do, so it probably exaggerates differences between layers. The slab's free faces can set its gap. The melt's height is fixed by an assumed volume for each oxide, which the added thickness mostly repeats.", "note": "This is one small glass. Its step scatters from glass to glass by 0.6 to 1.2 V, depending on the layer, so only the mean of many is a prediction. A state's shares are as the DFT code divides it among the atoms, and another division would give other shares.", "zero_of_the_shifts": "The blank only adds HfO₂ to HfO₂, which should shift nothing, yet its vacuum step lies 0.26 ± 0.05 V from that of the stack with no layer, for an unknown cause. So the zero of these shifts is unsure by about that much, and those from the blank were mostly more negative than the measured ones.", "threshold_shift_of_all_cells_V": {"mean": -0.373, "standard_error": 0.063, "cells": 126, "mean_from_the_stack_with_no_layer": -0.104}, "r2SCAN": {"vacuum_step_hafnia_less_silica_eV": 0.241, "slab_gap_eV": 2.556, "highest_filled_state_shares": {"O": 0.95, "Si": 0.0, "Hf": 0.05, "Ti": 0.0, "Te": 0.0}, "lowest_empty_state_shares": {"O": 0.43, "Si": 0.06, "Hf": 0.0, "Ti": 0.0, "Te": 0.5}, "threshold_shift_V": -1.931, "largest_force_left_eV_per_angstrom": 0.052, "dopants": {"Te": {"effective_coordination_number": 2.98, "oxygen_bond_angstrom": 1.87, "share_of_its_oxygens_on_Si": 0.67, "share_of_its_oxygens_on_Hf": 0.17}, "Ti": {"effective_coordination_number": 4.32, "oxygen_bond_angstrom": 1.872, "share_of_its_oxygens_on_Si": 0.17, "share_of_its_oxygens_on_Hf": 0.65}}, "Si_O_Si_bridges": 43, "oxygens_on_one_Si": 10, "O_O_bonds": 0}, "structure_from_the_learned_potentials": {"cell_angstrom": [10.5, 10.5, 29.0], "elements": "O O O O O O O O O Si O O Si Si O Si Si Si O O O O O O O Si O O O O O Si O O O O O O O O O O Si Si Si O Si O O O Si O O O Si Si O O Si Si Si O Si O Si Si O O Si O Si Si O Hf O O O O O O O Hf Hf O O O Hf Hf O Hf O O O Hf Hf O Hf O O O Hf O O O O O O Hf O O O O Hf O O Hf O Hf Hf O O O O Hf O Hf O O O O O Hf O Hf Hf O Hf Hf O Hf O Hf O O Ti O O Ti O Ti O Te O Ti O O O O Ti Ti O Te O O O O O O", "tags": "100100010010101110101101110110001101111000110010000000101110111110110000222121121221112121122211111112121211212221111122122112111222221221222122111111111111111111111111", "positions_angstrom": [[2.738, 2.734, 9.931], [7.977, 2.748, 6.784], [0.426, 9.484, 7.366], [0.196, 9.518, 16.458], [2.584, 2.646, 5.656], [4.185, 0.449, 6.117], [9.515, 9.741, 5.179], [1.661, 5.669, 9.804], [2.039, 4.202, 7.682], [7.746, 1.691, 7.979], [4.234, 2.02, 12.061], [6.371, 1.012, 7.522], [2.563, 1.257, 9.368], [0.568, 9.525, 5.739], [8.27, 5.829, 12.632], [5.318, 5.115, 9.562], [1.907, 5.636, 11.4], [9.56, 9.828, 8.154], [3.962, 0.453, 9.611], [1.297, 8.131, 5.242], [8.691, 6.035, 10.068], [2.412, 8.901, 9.589], [8.597, 4.931, 5.542], [0.776, 9.192, 11.924], [7.562, 2.253, 9.498], [3.612, 3.228, 11.19], [0.085, 3.268, 6.154], [8.699, 9.082, 12.553], [5.646, 6.355, 10.517], [8.351, 9.051, 7.398], [9.152, 0.88, 7.984], [5.559, 10.349, 6.775], [5.554, 1.723, 14.237], [9.123, 3.728, 11.208], [2.138, 6.81, 7.418], [1.331, 0.638, 10.213], [10.02, 9.347, 9.662], [6.84, 2.676, 12.045], [2.592, 4.244, 11.963], [9.245, 4.48, 8.126], [2.243, 1.184, 7.808], [7.773, 6.522, 7.493], [10.255, 9.318, 13.249], [4.69, 7.188, 11.555], [9.147, 3.828, 6.618], [1.614, 5.299, 5.359], [5.713, 1.673, 12.662], [8.038, 7.598, 5.156], [1.598, 0.23, 5.406], [6.657, 4.666, 8.753], [1.607, 3.85, 6.164], [4.051, 5.562, 8.676], [10.165, 6.702, 6.522], [6.602, 9.758, 5.635], [8.084, 2.518, 11.019], [1.216, 6.734, 6.083], [6.242, 0.153, 12.242], [2.102, 6.458, 17.758], [4.078, 9.351, 9.39], [2.69, 1.112, 6.239], [9.26, 5.362, 11.47], [3.093, 6.74, 11.691], [1.058, 9.549, 10.36], [4.726, 8.63, 10.698], [4.319, 1.795, 15.314], [8.066, 5.465, 8.674], [4.901, 3.93, 10.554], [8.79, 1.063, 11.403], [8.619, 6.443, 6.12], [5.19, 9.317, 8.007], [2.451, 5.576, 8.43], [8.099, 9.102, 5.786], [5.545, 3.996, 22.026], [4.075, 7.496, 23.414], [2.779, 2.249, 23.789], [4.642, 7.153, 19.018], [5.222, 9.246, 23.839], [8.3, 9.774, 15.843], [1.708, 4.94, 15.492], [8.074, 3.997, 21.836], [9.443, 5.722, 16.321], [6.661, 5.746, 22.317], [1.41, 2.249, 22.314], [9.548, 0.705, 17.905], [2.415, 8.925, 17.979], [9.519, 5.711, 19.656], [1.412, 9.248, 22.311], [8.222, 4.0, 19.681], [10.473, 2.246, 23.84], [2.964, 0.36, 19.71], [0.336, 5.704, 11.889], [2.78, 9.251, 23.786], [2.778, 5.752, 23.787], [4.075, 0.496, 23.416], [5.782, 5.801, 18.14], [1.542, 3.958, 18.263], [2.888, 3.929, 19.763], [4.331, 0.354, 18.177], [7.053, 4.031, 17.851], [9.404, 2.264, 19.953], [5.594, 9.196, 18.667], [2.825, 7.498, 21.829], [1.52, 9.206, 20.203], [5.22, 5.745, 23.839], [2.852, 7.866, 15.427], [8.029, 5.749, 23.793], [4.918, 2.467, 16.62], [5.459, 2.142, 18.497], [0.295, 3.998, 22.027], [7.02, 9.172, 20.205], [0.296, 7.498, 22.026], [10.473, 9.248, 23.839], [9.326, 7.497, 23.419], [8.642, 2.371, 15.741], [6.87, 2.383, 20.117], [0.19, 5.585, 17.975], [9.471, 9.364, 19.635], [9.29, 7.916, 15.946], [4.074, 3.995, 23.417], [8.075, 0.498, 21.834], [6.964, 5.679, 20.093], [8.031, 2.249, 23.794], [8.076, 7.496, 21.835], [0.364, 2.291, 18.502], [1.942, 5.782, 20.21], [6.662, 2.248, 22.319], [4.032, 2.125, 19.904], [6.775, 0.481, 18.368], [1.583, 2.292, 20.215], [2.824, 0.498, 21.83], [5.547, 0.498, 22.027], [9.327, 0.496, 23.418], [0.296, 0.498, 22.023], [1.41, 5.749, 22.313], [2.794, 7.619, 19.62], [5.221, 2.246, 23.844], [6.663, 9.247, 22.316], [8.274, 0.533, 19.674], [5.549, 7.496, 22.026], [9.325, 3.997, 23.42], [8.03, 9.25, 23.792], [8.439, 7.534, 19.654], [2.822, 3.998, 21.832], [10.472, 5.748, 23.841], [3.427, 9.332, 16.421], [4.655, 5.81, 16.459], [10.242, 0.222, 14.05], [2.952, 6.236, 16.163], [1.484, 0.625, 18.342], [6.968, 6.216, 13.895], [10.044, 7.621, 17.998], [7.728, 9.973, 11.262], [3.218, 2.85, 14.644], [9.476, 0.542, 15.852], [7.136, 4.759, 15.031], [0.821, 2.19, 16.261], [9.515, 3.812, 17.936], [4.632, 4.295, 18.872], [8.249, 4.025, 16.306], [0.408, 9.567, 18.28], [4.153, 9.257, 20.12], [1.365, 3.206, 14.803], [7.615, 7.418, 14.922], [10.321, 8.051, 14.23], [5.46, 7.041, 12.956], [3.543, 0.391, 15.429], [5.035, 8.764, 16.773], [7.168, 7.488, 18.118]]}, "structure_after_r2SCAN": {"cell_angstrom": [10.5, 10.5, 29.0], "elements": "O O O O O O O O O Si O O Si Si O Si Si Si O O O O O O O Si O O O O O Si O O O O O O O O O O Si Si Si O Si O O O Si O O O Si Si O O Si Si Si O Si O Si Si O O Si O Si Si O Hf O O O O O O O Hf Hf O O O Hf Hf O Hf O O O Hf Hf O Hf O O O Hf O O O O O O Hf O O O O Hf O O Hf O Hf Hf O O O O Hf O Hf O O O O O Hf O Hf Hf O Hf Hf O Hf O Hf O O Ti O O Ti O Ti O Te O Ti O O O O Ti Ti O Te O O O O O O", "tags": "100100010010101110101101110110001101111000110010000000101110111110110000222121121221112121122211111112121211212221111122122112111222221221222122111111111111111111111111", "positions_angstrom": [[2.796, 2.764, 9.901], [7.977, 2.748, 6.784], [0.426, 9.484, 7.366], [0.39, 9.65, 16.247], [2.584, 2.646, 5.656], [4.185, 0.449, 6.117], [9.515, 9.741, 5.179], [1.652, 5.684, 9.791], [2.039, 4.202, 7.682], [7.746, 1.691, 7.979], [4.301, 2.023, 11.992], [6.371, 1.012, 7.522], [2.601, 1.28, 9.364], [0.568, 9.525, 5.739], [8.282, 5.93, 12.566], [5.332, 5.162, 9.564], [1.922, 5.671, 11.384], [9.56, 9.828, 8.154], [4.003, 0.484, 9.58], [1.297, 8.131, 5.242], [8.722, 6.085, 10.025], [2.452, 8.925, 9.51], [8.597, 4.931, 5.542], [0.872, 9.134, 11.848], [7.583, 2.285, 9.474], [3.646, 3.254, 11.18], [0.085, 3.268, 6.154], [8.787, 9.17, 12.499], [5.672, 6.438, 10.456], [8.351, 9.051, 7.398], [9.152, 0.88, 7.984], [5.559, 10.349, 6.775], [5.714, 1.832, 14.164], [9.172, 3.8, 11.156], [2.138, 6.81, 7.418], [1.377, 0.65, 10.207], [10.054, 9.365, 9.648], [6.897, 2.741, 11.972], [2.592, 4.262, 11.927], [9.245, 4.48, 8.126], [2.243, 1.184, 7.808], [7.773, 6.522, 7.493], [10.369, 9.346, 13.17], [4.721, 7.243, 11.53], [9.147, 3.828, 6.618], [1.614, 5.299, 5.359], [5.794, 1.723, 12.591], [8.038, 7.598, 5.156], [1.598, 0.23, 5.406], [6.657, 4.666, 8.753], [1.607, 3.85, 6.164], [4.051, 5.562, 8.676], [10.165, 6.702, 6.522], [6.602, 9.758, 5.635], [8.154, 2.577, 10.979], [1.216, 6.734, 6.083], [6.327, 0.206, 12.182], [2.518, 6.613, 17.414], [4.102, 9.381, 9.376], [2.69, 1.112, 6.239], [9.285, 5.434, 11.444], [3.131, 6.752, 11.638], [1.112, 9.556, 10.311], [4.738, 8.687, 10.694], [4.432, 2.003, 15.171], [8.066, 5.465, 8.674], [4.92, 4.018, 10.598], [8.872, 1.13, 11.338], [8.619, 6.443, 6.12], [5.19, 9.317, 8.007], [2.451, 5.576, 8.43], [8.099, 9.102, 5.786], [5.918, 4.225, 21.714], [4.448, 7.725, 23.102], [3.152, 2.478, 23.477], [5.07, 7.419, 18.652], [5.595, 9.475, 23.527], [8.483, 9.983, 15.669], [1.937, 5.109, 15.21], [8.447, 4.226, 21.524], [9.713, 5.921, 16.14], [7.034, 5.975, 22.005], [1.784, 2.478, 22.002], [9.889, 0.93, 17.654], [2.755, 9.072, 17.622], [9.903, 5.881, 19.411], [1.785, 9.477, 22.0], [8.6, 4.206, 19.407], [10.846, 2.475, 23.528], [3.341, 0.624, 19.423], [0.36, 5.762, 11.875], [3.153, 9.48, 23.474], [3.151, 5.981, 23.476], [4.448, 0.725, 23.104], [6.163, 6.034, 17.8], [1.915, 4.147, 17.964], [3.263, 4.168, 19.457], [4.717, 0.618, 17.928], [7.391, 4.175, 17.61], [9.781, 2.478, 19.691], [5.938, 9.49, 18.323], [3.198, 7.727, 21.517], [1.91, 9.408, 19.873], [5.593, 5.974, 23.527], [3.161, 7.978, 15.049], [8.402, 5.978, 23.481], [4.983, 2.772, 16.442], [5.824, 2.409, 18.212], [0.668, 4.228, 21.715], [7.373, 9.376, 19.848], [0.669, 7.727, 21.714], [10.846, 9.477, 23.527], [9.699, 7.726, 23.107], [8.993, 2.56, 15.475], [7.242, 2.596, 19.836], [0.581, 5.775, 17.731], [9.832, 9.588, 19.368], [9.378, 8.068, 15.92], [4.447, 4.224, 23.105], [8.448, 0.727, 21.523], [7.35, 5.95, 19.741], [8.404, 2.478, 23.482], [8.449, 7.726, 21.523], [0.734, 2.483, 18.226], [2.298, 6.019, 19.87], [7.035, 2.477, 22.007], [4.42, 2.398, 19.625], [7.148, 0.756, 18.04], [1.975, 2.502, 19.903], [3.198, 0.727, 21.518], [5.92, 0.727, 21.715], [9.7, 0.725, 23.106], [0.669, 0.727, 21.711], [1.783, 5.978, 22.001], [3.2, 7.843, 19.296], [5.594, 2.476, 23.532], [7.036, 9.476, 22.004], [8.622, 0.767, 19.38], [5.922, 7.726, 21.714], [9.698, 4.226, 23.109], [8.404, 9.479, 23.48], [8.824, 7.716, 19.373], [3.195, 4.227, 21.52], [10.845, 5.977, 23.53], [3.702, 9.434, 16.062], [5.049, 6.043, 16.084], [10.447, 0.299, 13.855], [3.298, 6.359, 15.813], [1.842, 0.801, 18.066], [7.02, 6.331, 13.883], [10.455, 7.783, 17.83], [7.818, 10.047, 11.222], [3.396, 3.033, 14.379], [9.723, 0.68, 15.648], [7.352, 4.868, 14.936], [1.143, 2.354, 16.024], [9.885, 4.004, 17.676], [4.996, 4.599, 18.584], [8.606, 4.192, 16.092], [0.754, 9.756, 18.046], [4.508, 9.483, 19.788], [1.553, 3.383, 14.552], [7.715, 7.564, 14.816], [10.389, 8.105, 14.163], [5.481, 7.105, 12.921], [3.652, 0.601, 15.258], [5.351, 9.0, 16.442], [7.71, 7.676, 17.679]]}, "run_times": ["melt and quench of 2 cells with the learned potential PET-MAD, 64 runs (168 atoms): 2,744 to 5,994 s each on 4 vCPUs (AMD EPYC, Intel Xeon).", "r²SCAN relaxation, 128 runs (168 atoms): 97 to 1,153 s each on 16 vCPUs (AMD EPYC, Intel Xeon).", "HSE06 single point, 4 runs (168 atoms): 422 to 689 s each on 16 vCPUs (AMD EPYC, Intel Xeon)."]}